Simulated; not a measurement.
{"formula": "CaMnIrP2", "space_group": "I-4m2", "property": "altermagnetism and spin splitting", "method": {"name": "r²SCAN", "program": "dft", "known_error": "Its classing of a given order agreed with a second analysis for all 137 antiferromagnets in our tests, so it is as sure as the calculated order and structure."}, "notes": ["These values belong to the calculated collinear order, which may well not be the real one, and another order would have others.", "The values leave out spin–orbit coupling.", "The remaining notes are on the crystal's structure and ground state.", "r²SCAN can give a metal moments that are too large, or that the real one lacks, and can choose the wrong order."], "values": {"is_altermagnet": false, "largest_spin_moment_within_a_sphere_μB": 3.24}, "structure": {"cell": {"a": 4.026, "c": 9.843}, "sites": [["Ca", "2a", 0, 0, 0], ["Mn", "2c", 0, 0.5, 0.25], ["Ir", "2d", 0, 0.5, 0.75], ["P", "4e", 0, 0, 0.38]], "relaxed_in": "r²SCAN", "starting_structure": "a calculated one from the Alexandria database"}, "ground_state": {"method": "r²SCAN", "program": "dft", "energy_above_hull_meV_per_atom": 122, "magnetic_order": "antiferromagnetic"}, "notes_on_the_results": {"notes": ["In the calculated order, spins are opposed in all of the Mn–Mn pairs at 4.03 Å and in 1/3 at 5.69 Å. The real crystal's pattern can be another.", "It isn't an altermagnet, since a translation takes one spin's atoms to the other's, which makes the two spins' bands the same at every k-point. None of the orders that were searched is one."]}}